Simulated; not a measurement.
{"formula": "Rb2RhF8", "space_group": "C2/m", "property": "relaxed structure and formation energy", "method": {"name": "r²SCAN", "program": "dft", "known_error": "On oxides and halides in our tests, it missed measured formation enthalpies by 0.07 eV per atom and volumes by 1% on average. Its competing phases and elements may have used any of our builds. Put on one zero, their energies agreed within 0.13 meV per atom in nine of ten, but about one magnetic run in fifty ended in another state."}, "notes": ["The hull is built from a list of measured and predicted phases of these elements, in the same method. Most of those were relaxed by a learned potential and then loosely by DFT, which in a few left the potential's cell as it was.", "In our tests the cohesive energies of 22 transition metals missed by 0.4 eV per atom on average, and a compound carries its elements' errors in proportion.", "A label such as F1 counts that element's sites, in the structure's order.", "The formation energy is relative to bcc Rb, fcc Rh and F₂ molecules.", "Our list of phases has no other structure of this formula, so none was compared.", "The calculation leaves out spin–orbit coupling, which is strong on Rh, and can change or remove the moments, and with them the order and any gap.", "r²SCAN can choose the wrong magnetic order, or give one to a crystal that really has none."], "caution": "Some of these results are doubtful; see the notes after them.", "values": {"formation_energy_eV_per_atom": -2.024, "energy_above_hull_meV_per_atom": 40, "cohesive_energy_eV_per_atom": 3.29, "band_gap_eV": 0.48, "gap_is_direct": true, "least_direct_gap_eV": 0.48, "density_g_per_cm3": 3.21, "volume_Å3_per_atom": 20.05, "magnetic_order": "ferrimagnetic", "kind_of_order_is_decided_in_this_method": false, "net_moment_μB_per_formula_unit": 1.0, "dimensions_of_bonding": 3, "is_polar": false, "nearest_neighbours_Å": {"Rh–F": 1.83, "F–F": 1.98, "Rb–F": 2.74}, "neighbours": {"Rb": "8 F at 2.74 to 2.96 Å", "Rh": "6 F (2 at 1.83 and 4 at 1.89 Å) [RhF₆ octahedron]", "F1": "1 Rh at 1.83 Å and 1 Rb at 2.90 Å", "F2": "1 F at 1.98 Å and 3 Rb (1 at 2.74, 1 at 2.76 and 1 at 2.79 Å)", "F3": "1 Rh at 1.89 Å and 2 Rb at 2.88 and 2.96 Å"}, "shortest_distances_of_other_pairs_Å": {"Rb–Rb": 3.89, "Rb–Rh": 4.0}, "lowest_mixture_of_other_formulas": [{"formula": "RbRhF6", "space_group": "R-3", "share_of_atoms": 0.727, "formation_energy_eV_per_atom": -2.074, "structure_is_by_analogy": true}, {"formula": "RbF2", "space_group": "I4/mmm", "share_of_atoms": 0.273, "formation_energy_eV_per_atom": -2.038, "structure_is_from": "Alexandria"}], "energy_above_that_mixture_meV_per_atom": 40}, "structure": {"cell": {"a": 11.535, "b": 8.257, "c": 5.07, "beta": 114.02}, "sites": [["Rb", "4i", 0.3282, 0, 0.6998], ["Rh", "2a", 0, 0, 0], ["F", "4i", 0.094, 0, 0.7831], ["F", "4i", 0.4329, 0, 0.3017], ["F", "8j", 0.1092, 0.1599, 0.2394]], "relaxed_in": "r²SCAN", "before_relaxation": {"source": "a calculated one from the Alexandria database", "space_group": "C2/m", "cell": {"a": 11.674, "b": 8.394, "c": 5.159, "beta": 113.69}, "sites": [["Rb", "4i", 0.3276, 0, 0.6983], ["Rh", "2a", 0, 0, 0], ["F", "4i", 0.0975, 0, 0.7837], ["F", "4i", 0.4331, 0, 0.3021], ["F", "8j", 0.1083, 0.1602, 0.2393]]}}, "notes_on_the_results": {"notes": ["A learned potential took the first steps in at least one of the crystal's relaxations, and DFT finished the one that gave this structure. No distortion of lower symmetry was looked for, except any that an order of spins or orbitals brings, so the crystal may be unstable against one.", "The magnetic order is undecided, since the lowest states are too close to rank with confidence.", "Both edges of the gap belong to the minority spin. Its gap is called direct or indirect in the zone of the magnetic cell, which is twice as large as the crystal's primitive cell and folds its bands.", "Without a U, the gap in r²SCAN of a compound with moments on an open d shell can be several times too narrow."]}, "run_times": {"relaxation_and_ground_state": ["The learned potential PET-MAD, first guess at the structure, which DFT may not use (11 atoms): 22 s on 4 vCPUs (AMD EPYC).", "r²SCAN single point, 12 runs (11 atoms): from 9 s (96 k-points, light settings) to 35 s (96 k-points, spin-polarised, light settings) on 4 vCPUs (Intel Xeon), summing to 4.0 min.", "r²SCAN single point, 17 runs (spin-polarised): from 9 s (22 atoms, 60 k-points, light settings) to 50 s (44 atoms, 24 k-points, light settings) on 16 vCPUs, summing to 6.1 min.", "r²SCAN relaxation, 7 runs (spin-polarised): from 13 s (11 atoms, 100 k-points, 8 steps) to 47 s (22 atoms, 120 k-points, 2 steps) on 16 vCPUs (Intel Xeon), summing to 2.6 min.", "r²SCAN single point, 33 runs (spin-polarised): from 28 s (22 atoms, 16 k-points, light settings) to 4.2 min (22 atoms, 96 k-points) on 4 vCPUs (Intel Xeon), summing to 41 min.", "r²SCAN relaxation (22 atoms, 48 k-points, spin-polarised, 2 steps): 22 s on 16 vCPUs (Intel Xeon).", "r²SCAN single point with band energies, 2 runs (22 atoms, 96 k-points, spin-polarised): 94 s (bands at 60 k-points) and 2.4 min (bands at 186 k-points) on 16 vCPUs (Intel Xeon).", "Together these used 6.5 vCPU-hours."]}}